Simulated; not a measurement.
{"formula": "SrIr4In2Ge4", "space_group": "I-42m", "property": "band gap under pressure", "method": {"name": "r²SCAN, from cells of slightly less and more volume with the shape and atoms relaxed, at 0 K", "program": "dft", "known_error": "In our tests of r²SCAN on nine mostly stiff crystals without moments, the gap's dE/d ln V was on average 1.0 eV from the measured one and its dE/dP 7 meV per GPa, though a soft crystal's error per GPa can be many times that."}, "notes": ["The slopes leave out spin–orbit coupling, which can change them.", "The remaining notes are on the crystal's structure and ground state.", "In an intermetallic compound, boride, carbide or silicide of a transition metal, the gap in r²SCAN can be too wide as well as too narrow."], "caution": "Some of these results are doubtful; see the notes after them.", "structure": {"cell": {"a": 6.957, "c": 8.74}, "sites": [["Sr", "2a", 0, 0, 0], ["Ir", "8i", 0.1573, 0.1573, 0.3969], ["In", "4c", 0, 0.5, 0], ["Ge", "8i", 0.1832, 0.1832, 0.6931]], "relaxed_in": "r²SCAN", "starting_structure": "a calculated one, made by putting other elements into a structure from the Materials Project or the Crystallography Open Database and relaxing it with the learned potential PET-OMat"}, "values": {"gap_slope_with_pressure_meV_per_GPa": 5.8, "gap_slope_with_log_volume_eV": -0.84, "least_direct_gap_slope_with_log_volume_eV": -0.75, "hydrostatic_bulk_modulus_GPa": 145}, "ground_state": {"method": "r²SCAN", "program": "dft", "energy_above_hull_meV_per_atom": 0, "band_gap_eV": 0.23, "band_gap_with_spin_orbit_eV": 0.15, "magnetic_order": "none"}, "notes_on_the_results": {"notes": ["With 1% less and more volume (steps of 0.01 in ln V), and the shape and atoms relaxed, the pressure changes by +1.49 and −1.41 GPa, which is a bulk modulus of 145 GPa. Each 1% of volume changes a by 0.36% and c by 0.28%.", "The r²SCAN gap changes by +8 meV when squeezed and by −9 meV when stretched, so dE/d ln V is −0.84 eV and dE/dP is 5.8 meV per GPa.", "The least direct gap changes by +7 meV when squeezed and by −8 meV when stretched, so its dE/d ln V is −0.75 eV and its dE/dP is 5.2 meV per GPa.", "A slope of under 1 eV in the volume is within the method's error, so even its sign is unsure."]}, "run_times": {"this_property": ["r²SCAN relaxation in a fixed cell, 5 runs (11 atoms, 192 k-points): from 10 s (3 steps) to 16 s (4 steps) on 16 vCPUs, summing to 63 s.", "r²SCAN single point with band energies, 3 runs (11 atoms, 5×5×5 k-mesh, bands at 61 k-points): 26 to 40 s each on 4 vCPUs, summing to 94 s.", "Together these used 23 vCPU-minutes."]}}